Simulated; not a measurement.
{"material": "AlN with Zn on 8.33% of the cation sites and Hf on 8.33% of the cation sites, as a (0001) film at -3% biaxial strain", "series": ["AlN with 4 X on cation sites and 4 Hf on cation sites, in a cell of 48 formula units, as a film at -3% strain: the element X changes", "AlN with 4 Zn on cation sites and 4 X on cation sites, in a cell of 48 formula units, as a film at -3% strain: the element X changes", "AlN with 4 Zn on cation sites and 4 Hf on cation sites, in a cell of 48 formula units, as a film: the strain changes", "AlN with n Zn on cation sites and n Hf on cation sites, in a cell of 48 formula units, as a film at -3% strain: the number n changes"], "method": "Plane-wave PAW DFT in our DFT code, with static nuclei, in a neutral periodic cell of 48 formula units, Al40Zn4Hf4N48. Structures were searched with the learned potential PET-MAD, which also proposed the steps, and relaxed on r²SCAN+rVV10's forces at the k-point (¼, ¼, ¼). Values in r²SCAN, PBEsol and LDA are each relaxed again in that functional, on its own lattice, and HSE06's are single points on the r²SCAN+rVV10 structures. Energies, gaps and charges are taken on four k-points that include Γ, after a search for lower electronic states, which also tries spin in the main method, and in the others if the gap is narrow. A gap is between the last filled and the first empty level there, a defect's included. The smooth cutoff is centred at 570 eV, or 510 eV in HSE06. The film is a bulk cell with no surfaces, whose plane is held at this strain from the same composition's stress-free wurtzite phase (positive is tensile). Its height is free. The cations are in one fixed quasi-random arrangement. Coordinations are Hoppe's effective ones, with their weighted bond lengths. The layered structure is the wurtzite's own cell, relaxed with each column's mean buckling held at zero, so it needn't be a minimum. Two cells' levels are lined up by the mean electrostatic potential at their N atoms. There is no vibrational, surface or interface energy.", "known_errors": ["The checks against measurements give mean differences, for r²SCAN+rVV10 unless another method is named. Our marks were set beforehand. A value's is in brackets, and changes between compositions or stresses have to be within 50% of their size, with 80% going the right way.", "The lattice constant a, against AlScN and GaScN films: 0.8% off on 13 values (mark 1%); the changes are 31% off; 9 of 9 go the right way. This met our marks.", "The ratio c/a, against AlScN, AlBN, GaScN and ZnMgO films: 0.9% off on 20 values (mark 1.5%); the changes are 33% off; 12 of 12 go the right way. This met our marks.", "The HSE06 gap, against AlScN, AlBN, AlYN and ZnMgO films: 12% off on 13 values (mark 10%); the changes are 39% off; 7 of 8 go the right way. This missed our marks.", "The dopant's share past which rock salt is lower than wurtzite, against where it first appears in films: 33% off on 4 values (mark 25%). This missed our marks. It's 49% against 35 to 40% in AlScN, 37% against 58% in ZnMgO, and 19% against 30% in AlCrN.", "Other dopants weren't checked, nor the effects of vacancies or strain.", "VASP's r²SCAN+rVV10 differs by 1% on 7 energies (of 339 meV per formula unit on average).", "In undoped crystals, on 33 energies (of 350 meV per formula unit on average), the differences from the RPA are 3% for r²SCAN+rVV10, 5% for r²SCAN, 9% for PBEsol, 6% for LDA and 4% for HSE06.", "A doped cell's stress-free phases are searched twice, the second time harder. So a lower form may remain.", "Another quasi-random arrangement of the dopants changed 36 energies between phases by 5% on average, and 27 meV per formula unit at most."], "energy_over_the_wurtzite_phase_meV_per_formula_unit": {"layered hexagonal (held flat)": {"r²SCAN+rVV10": 590.6, "r²SCAN": 587.5, "PBEsol": 552.9, "LDA": 571.8, "HSE06": 586.5, "methods_agree_on_the_sign": "yes"}}, "lowest_of_these": {"r²SCAN+rVV10": "wurtzite", "r²SCAN": "wurtzite", "PBEsol": "wurtzite", "LDA": "wurtzite", "HSE06": "wurtzite"}, "changes": {"from": "AlN with Zn on 8.33% of the cation sites and Hf on 8.33% of the cation sites, as a (0001) film at 0% biaxial strain", "the layered hexagonal (held flat) phase's energy over the wurtzite phase's, in meV per formula unit": {"r²SCAN+rVV10": 232.8, "r²SCAN": 225.1, "PBEsol": 230.3, "LDA": 241.7, "HSE06": 228.7, "methods_agree_on_the_sign": "yes"}, "the wurtzite phase's gap, in eV": {"r²SCAN+rVV10": -0.07, "r²SCAN": -0.07, "PBEsol": -0.08, "LDA": -0.07, "HSE06": -0.07, "methods_agree_on_the_sign": "yes"}, "the wurtzite phase's last filled and first empty levels, in eV": {"HSE06": [-0.15, -0.21]}}, "phases": {"wurtzite": {"search": "PET-MAD relaxed 17 starts, of which 17 kept this phase, and r²SCAN+rVV10 refined 1.", "r²SCAN+rVV10": {"a_A": 3.067, "c_A": 5.11, "c_over_a": 1.666, "mean_u": 0.3752, "least_and_most_buckling_of_a_column_A": [0.44, 0.7], "volume_per_cation_site_A3": 20.81, "by_element": {"Al": {"coordination": 4.0, "bond_A": 1.867, "bader_charge_e": 2.5}, "Zn": {"coordination": 4.0, "bond_A": 2.002, "bader_charge_e": 1.09}, "Hf": {"coordination": 4.0, "bond_A": 2.012, "bader_charge_e": 2.3}, "N": {"coordination": 3.9, "bond_A": 1.884, "bader_charge_e": -2.37}}, "mean_stress_in_the_plane_GPa": -14.1}, "r²SCAN": {"a_A": 3.071, "c_A": 5.116}, "PBEsol": {"a_A": 3.074, "c_A": 5.121}, "LDA": {"a_A": 3.049, "c_A": 5.08}, "gap_eV": {"r²SCAN+rVV10": 2.84, "r²SCAN": 2.87, "PBEsol": 2.43, "LDA": 2.42, "HSE06": 3.67}}, "layered hexagonal (held flat)": {"r²SCAN+rVV10": {"a_A": 3.067, "c_A": 4.772, "c_over_a": 1.556, "mean_u": 0.5, "least_and_most_buckling_of_a_column_A": [0.0, 0.0], "volume_per_cation_site_A3": 19.43, "by_element": {"Al": {"coordination": 3.2, "bond_A": 1.77, "bader_charge_e": 2.52}, "Zn": {"coordination": 3.1, "bond_A": 1.865, "bader_charge_e": 1.09}, "Hf": {"coordination": 3.7, "bond_A": 1.962, "bader_charge_e": 2.32}, "N": {"coordination": 3.2, "bond_A": 1.788, "bader_charge_e": -2.38}}, "mean_stress_in_the_plane_GPa": -48.6}, "r²SCAN": {"a_A": 3.071, "c_A": 4.824}, "PBEsol": {"a_A": 3.074, "c_A": 4.739}, "LDA": {"a_A": 3.049, "c_A": 4.683}, "gap_eV": {"r²SCAN+rVV10": 2.66, "r²SCAN": 2.74, "PBEsol": 2.16, "LDA": 2.09, "HSE06": 3.4}, "last_filled_and_first_empty_levels'_shifts_from_the_wurtzite_phase_eV": {"HSE06": [1.02, 0.75]}}}, "r²SCAN+rVV10_structure_of_the_wurtzite_phase": {"cell_A": [[9.2, 0.0, 0.0], [0.0, 10.623, 0.0], [0.0, 0.0, 10.219]], "fractional_positions": {"Al": "0.9985 0.0002 0.9966; 0.1659 0.2469 0.9978; 0.0019 0.1615 0.2498; 0.1658 0.4082 0.2492; 0.0002 0.9989 0.5002; 0.1648 0.2437 0.5011; 0.0003 0.1651 0.7490; 0.1641 0.4128 0.7542; 0.0036 0.5020 0.9943; 0.1606 0.7552 0.9940; 0.0012 0.6724 0.2535; 0.1639 0.9255 0.2497; 0.9982 0.5009 0.5092; 0.1624 0.7584 0.5036; 0.0009 0.6678 0.7496; 0.1657 0.9189 0.7495; 0.3335 0.0005 0.9950; 0.5016 0.2465 0.9980; 0.3322 0.1667 0.2481; 0.5004 0.4037 0.2468; 0.5030 0.2421 0.4997; 0.3344 0.1656 0.7491; 0.3322 0.4932 0.9978; 0.5002 0.7555 0.9885; 0.4990 0.9296 0.2526; 0.5008 0.7590 0.5102; 0.4994 0.9201 0.7496; 0.8320 0.2454 0.9919; 0.6664 0.1598 0.2511; 0.6682 0.9983 0.4995; 0.8338 0.2448 0.5065; 0.6649 0.1651 0.7483; 0.8336 0.4154 0.7533; 0.6638 0.4994 0.9897; 0.8361 0.7534 0.9915; 0.8373 0.9227 0.2515; 0.6712 0.4976 0.5134; 0.8367 0.7523 0.5084; 0.6671 0.6684 0.7500; 0.8341 0.9182 0.7492", "Zn": "0.3323 0.0024 0.5032; 0.5017 0.4101 0.7563; 0.3310 0.6714 0.7601; 0.6672 0.0000 0.0004", "Hf": "0.3277 0.6700 0.2322; 0.3356 0.4965 0.5035; 0.8369 0.4128 0.2495; 0.6677 0.6754 0.2534", "N": "0.9993 0.0021 0.1837; 0.1627 0.2472 0.1848; 0.9977 0.1654 0.4357; 0.1525 0.4118 0.4337; 0.9992 0.0019 0.6848; 0.1654 0.2490 0.6867; 0.0004 0.1663 0.9349; 0.1649 0.4135 0.9395; 0.0128 0.5081 0.1835; 0.1504 0.7623 0.1814; 0.9990 0.6642 0.4384; 0.1564 0.9151 0.4300; 0.0002 0.4993 0.6924; 0.1565 0.7561 0.6849; 0.0002 0.6657 0.9351; 0.1650 0.9189 0.9366; 0.3312 0.0022 0.1849; 0.5033 0.2422 0.1861; 0.3325 0.1802 0.4294; 0.5183 0.4109 0.4319; 0.3312 0.0002 0.6976; 0.4997 0.2389 0.6801; 0.3326 0.1683 0.9377; 0.4986 0.4145 0.9521; 0.3333 0.4835 0.1915; 0.5020 0.7680 0.1763; 0.3337 0.6781 0.4361; 0.5093 0.9134 0.4329; 0.3233 0.4967 0.6945; 0.5073 0.7545 0.6897; 0.3299 0.6643 0.9697; 0.4913 0.9153 0.9314; 0.6699 0.9978 0.1980; 0.8340 0.2382 0.1812; 0.6715 0.1653 0.4364; 0.8351 0.4148 0.4487; 0.6690 0.9995 0.6848; 0.8343 0.2500 0.6897; 0.6660 0.1752 0.9301; 0.8357 0.4171 0.9436; 0.6574 0.4987 0.1804; 0.8443 0.7565 0.1815; 0.6674 0.6649 0.4520; 0.8352 0.9137 0.4377; 0.6760 0.5038 0.6925; 0.8347 0.7504 0.6903; 0.6675 0.6675 0.9396; 0.8430 0.9135 0.9310"}}, "run_times": ["one phase's search with PET-MAD, and its r²SCAN+rVV10 relaxations in our DFT code (96 atoms): 215 s on 4 vCPUs (AMD EPYC).", "one phase's search with PET-MAD, and its r²SCAN+rVV10 relaxations in our DFT code (96 atoms): 157 s on 8 vCPUs (AMD EPYC).", "one phase's r²SCAN+rVV10 relaxations in our DFT code as a clamped film, with starts and steps from PET-MAD (96 atoms): 280 s on 8 vCPUs (Intel Xeon).", "one route's r²SCAN+rVV10 relaxations and elastic bands in our DFT code, with starts and steps from PET-MAD (96 atoms): 862 s on 8 vCPUs (AMD EPYC 9755).", "r²SCAN+rVV10 single points in our DFT code, with a search for lower electronic states and Bader charges (96 atoms): 421 s on 8 vCPUs (AMD EPYC 9755).", "the phases, bands and saddle relaxed again in r²SCAN, in our DFT code, with steps from PET-MAD (96 atoms): 840 s on 8 vCPUs (AMD EPYC 9755).", "r²SCAN single points in our DFT code, with a search for lower electronic states (96 atoms): 165 s on 8 vCPUs (AMD EPYC 9755).", "the phases, bands and saddle relaxed again in PBEsol, in our DFT code, with steps from PET-MAD (96 atoms): 453 s on 8 vCPUs (AMD EPYC 9755).", "PBEsol single points in our DFT code, with a search for lower electronic states (96 atoms): 46 s on 8 vCPUs (AMD EPYC 9755).", "the phases, bands and saddle relaxed again in LDA, in our DFT code, with steps from PET-MAD (96 atoms): 503 s on 8 vCPUs (AMD EPYC 9755).", "LDA single points in our DFT code, with a search for lower electronic states (96 atoms): 42 s on 8 vCPUs (AMD EPYC 9755).", "HSE06 single points in our DFT code, with a search for lower electronic states (96 atoms): 26 s on one H100."]}